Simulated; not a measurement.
{"formula": "CaZnGa", "space_group": "P6_3/mmc", "property": "electric field gradients and quadrupole couplings", "method": {"name": "r²SCAN", "program": "dft", "known_error": "In our tests on 74 crystals, 83 quadrupole couplings of various elements lay typically 10% from the measured ones, and within 25% four times in five, though small ones can be far off."}, "notes": ["The gradients are for atoms at rest. Vzz is the tensor's principal value of largest size. A coupling is the size of eQVzz/h, for the isotope's tabulated quadrupole moment Q (Stone, IAEA, INDC(NDS)-0833, 2021)."], "caution": "Some of these results are doubtful; see the notes after them.", "structure": {"cell": {"a": 4.452, "c": 7.403}, "sites": [["Ca", "2a", 0, 0, 0], ["Zn", "2c", "1/3", "2/3", 0.25], ["Ga", "2d", "1/3", "2/3", 0.75]], "relaxed_in": "r²SCAN", "starting_structure": "a calculated one from the Alexandria database"}, "values": {"sites": {"Ca": {"Vzz_1e21_V_per_m2": 0.19, "asymmetry": 0.0, "isotope": "43Ca", "quadrupole_coupling_size_MHz": 0.184, "highest_NQR_line_MHz": 0.039}, "Zn": {"Vzz_1e21_V_per_m2": 8.42, "asymmetry": 0.0, "isotope": "67Zn", "quadrupole_coupling_size_MHz": 24.8, "highest_NQR_line_MHz": 7.45}, "Ga": {"Vzz_1e21_V_per_m2": 11.6, "asymmetry": 0.0, "Vzz_axis": "along c", "isotope": "69Ga", "quadrupole_coupling_size_MHz": 47.8, "highest_NQR_line_MHz": 23.9}}}, "ground_state": {"method": "r²SCAN", "program": "dft", "energy_above_hull_meV_per_atom": 27, "magnetic_order": "none"}, "notes_on_the_results": {"notes": ["By Löwdin's projections, Ga's p orbital along the axis of Vzz holds 0.85 electrons, and the two across it 1.10 each on average. These counts move charge from anions to cations, so they compare only between sites with like neighbours, and to about 0.03 electron. In our tests such counts followed large changes of a gradient, but not always those of about 10%.", "At Ca and Zn, a coarser mesh of k-points may change the gradient by up to a quarter, or by 0.04 × 10²¹ V/m² where it is small.", "The remaining notes are on the crystal's structure and ground state.", "The crystal lies 27 meV per atom above another structure of this formula, one from our own calculations in space group Imm2."]}, "run_times": {"this_property": ["r²SCAN single point with electric field gradients, 2 runs (6 atoms): 22 s (1,764 k-points) and 37 s (3,564 k-points) on 4 vCPUs (Intel Xeon).", "r²SCAN single point (6 atoms, 847 k-points): 17 s on 4 vCPUs (Intel Xeon).", "Together these used 5.1 vCPU-minutes."]}}